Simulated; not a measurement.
{"material": "I4/mmm Y₂BiO₂(001) on Fm-3m Ir(100)", "family": "joints between two conductors", "design": {"substrate": "Ir", "film": "Y2BiO2", "fit": 1}, "method": "One abrupt interface between two stoichiometric slabs in vacuum, at 0 K, with the film strained to the substrate. Indices are on the axes of each space group's standard setting. Each crystal was relaxed beforehand in r²SCAN+rVV10 in VASP. The learned potential PET-MAD ranked its faces and endings, and with D3 chose the arrangement, and but for magnetic metals and some other magnets set the film's thinning and inner displacements and each slab's far face, which DFT holds as they are. r²SCAN+rVV10 in our DFT code (PAW, 480 eV, dipole correction) relaxed up to 6 Å on each side of the interface, and the same atoms of each slab alone, for up to three pairs of endings. The values are those of the pair with the highest work of separation less the cost of its two cuts, which is the potential's less what the bare slabs gain in DFT.", "check_against_measurements": {"summary": "The works were compared with published values for 30 pairs. The 6 pairs of solid elements, whose values rest on estimated surface energies, were 0.27 J/m² off (root mean square), but the 24 of a metal on a carbide, nitride or boride, mostly measured as liquid drops and then raised by 28% (the median by which the solid metals' calculated surface energies exceed their liquids' measured surface tensions), were 1.3 J/m² too high on average, and their differences hardly beat predicting none (1.15 against 1.26 J/m²). The work functions of 41 faces, nearly all of elements, were 0.31 eV off, and 0.11 eV too low on average. Works between other compounds, and the distance, are unchecked. About a fifth of the library was added after this comparison: most of its magnets, ordered alloys and semimetals, every crystal of over 24 atoms, and those with Pr, Nd or a noble gas.", "properties": {"work of separation": {"bar": "missed, with an error in a change of 1.18 J/m², against a bar of 0.45 and 1.44 for predicting no change", "least_change_taken_as_resolved": "1.45 J/m²"}, "contact potential": {"bar": "missed, with an error in a change of 0.41 eV, against a bar of 0.30 and 0.82 for predicting no change", "least_change_taken_as_resolved": "0.45 eV"}}}, "warnings": ["Nothing tests how far the two crystals would react in time, or whether this interface could be grown. Other faces, endings or oxygen contents can give very different values."], "substrate": {"formula": "Ir", "space_group": "Fm-3m", "lattice_lengths_A": [3.833, 3.833, 3.833], "face": "(100)", "cells_in_the_ending": 1, "outer_planes_before_relaxing": "Ir, Ir at 1.9 Å", "bare_work_function_eV": 5.71}, "film": {"formula": "Y2BiO2", "space_group": "I4/mmm", "lattice_lengths_A": [3.855, 3.855, 13.401], "face": "(001)", "cells_in_the_ending": 1, "outer_planes_before_relaxing": "Y, O₂ at 1.1 Å, Y at 2.2 Å", "on_the_relaxed_bare_face": "each element's outermost atom lies at a depth of 0.0 Å for Y, 1.0 Å for O and 4.3 Å for Bi", "note": "The lattice lengths are the unstrained crystal's, and the bare levels the strained film's.", "bare_work_function_eV": 4.09}, "fit": "1 cell of Y₂BiO₂(001) on 2 of Ir(100), with [100] along [001], in 14.7 Å² and 24 atoms; the film is strained by −0.6% and −0.6% in the plane and +0.6% along its normal", "values": {"work_of_separation_J_per_m2": 4.21, "shortest_distance_across_A": 3.17, "contact_potential_eV": -1.62}, "standard_errors": {}, "definitions": {"work_of_separation_J_per_m2": "The energy to part the interface into two relaxed slabs, with the film still strained.", "shortest_distance_across_A": "The shortest distance between an atom of the substrate and one of the film.", "contact_potential_eV": "The film's work function less the substrate's, on the bare faces that join."}, "search": ["the learned potential PET-MAD, with D3's dispersion, relaxed 32 placings of 2 pairs of endings, and has a work of separation of 3.94 J/m² for this one", "Y₂BiO₂ ends, before relaxing and in one cell of its face, in Y, O₂ at 1.1 Å, Y at 2.2 Å"], "other_endings": ["in the same DFT with Y₂BiO₂ ending in Bi, Y at 2.2 Å, which ranks 0.77 J/m² behind: contact potential −0.44 eV and work of separation 3.44 J/m², with a bare work function of 5.26 eV for Y₂BiO₂ and Bi–Ir nearest across (its joined cell's furthest atom, of Y, moved 0.21 Å)"], "bonding": "shortest distance across 3.17 Å (Y–Ir, the film's atom first); contacts within 1.17 times their covalent radii and 0.7 Å of both atoms' shortest: Y–Ir 27.2 per nm² at 3.17–3.18 Å", "structure": {"cell_A": [[2.71, 2.71, 0.0], [-2.71, 2.71, 0.0], [0.0, 0.0, 38.4]], "symbols": "Ir Ir Ir Ir Ir Ir Ir Ir Ir Ir Ir Ir Ir Ir Bi Y O O Y Bi Y O O Y", "substrate_atoms": 14, "positions_from_the_learned_potential_A": [[0.01, 5.41, 6.54], [-1.35, 4.06, 8.37], [0.0, 5.42, 10.3], [1.36, 1.36, 12.23], [0.0, 0.0, 14.15], [1.35, 1.36, 16.09], [-0.0, 0.0, 17.92], [0.01, 2.7, 6.54], [1.36, 4.06, 8.37], [0.0, 2.71, 10.3], [-1.36, 1.36, 12.23], [0.0, 2.71, 14.15], [-1.36, 1.36, 16.08], [-0.0, 2.71, 17.92], [1.34, 1.36, 31.86], [1.35, 4.06, 29.39], [-0.01, 2.71, 28.26], [2.7, 2.71, 28.26], [1.34, 1.35, 27.17], [1.35, 4.06, 24.95], [1.35, 1.36, 22.66], [2.7, 2.71, 21.57], [-0.01, 2.71, 21.57], [1.35, 4.07, 20.42]], "relaxed_positions_A": [[0.01, 5.41, 6.54], [-1.35, 4.06, 8.37], [0.0, 5.42, 10.3], [1.36, 1.36, 12.23], [-0.0, 0.0, 14.12], [1.35, 1.36, 16.1], [-0.0, 0.0, 17.9], [0.01, 2.7, 6.54], [1.36, 4.06, 8.37], [0.0, 2.71, 10.3], [-1.36, 1.36, 12.23], [-0.0, 2.71, 14.12], [-1.36, 1.36, 16.07], [-0.0, 2.71, 17.9], [1.35, 1.36, 31.91], [1.35, 4.06, 29.45], [-0.01, 2.71, 28.32], [2.7, 2.71, 28.31], [1.35, 1.36, 27.22], [1.35, 4.07, 25.0], [1.35, 1.36, 22.65], [2.71, 2.71, 21.58], [-0.0, 2.71, 21.58], [1.35, 4.07, 20.43]], "largest_force_eV_per_A": 0.041}, "run_times": ["structure search with the learned potential PET-MAD and D3 (24 atoms): 94 s on 16 vCPUs (AMD EPYC).", "r²SCAN+rVV10 relaxation of a slab in our DFT code, 5 runs (10 to 24 atoms): 14 to 40 s each on 16 vCPUs (AMD EPYC).", "r²SCAN+rVV10 single point of a slab in our DFT code, 5 runs (10 to 24 atoms): 14 to 53 s each on 16 vCPUs (AMD EPYC)."]}